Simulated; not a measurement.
{"formula": "Bi2Te2Se", "space_group": "R-3m", "property": "thermal expansion", "method": {"name": "the quasi-harmonic approximation to first order (Grüneisen's relation), by finite displacements in r²SCAN+rVV10", "program": "The DFT code for the forces and stresses, with our own scripts for the phonons and their sums", "known_error": "In our test of r²SCAN+rVV10 on four simple layered crystals, none of them a halide, a metal or a magnet, the mean coefficient was up to 15% from the measured one, and an axis's up to a third."}, "notes": ["The phonons are frozen waves at the 8 distinct wavevectors of a superlattice 17.2 Å across, in supercells of up to 20 atoms, with the crystal pulled and pushed by up to 0.8%. The modes that bend and part the layers lie in a small part of the zone, so our own scripts interpolate the force constants to a dense mesh, leaving out the long-range field of any polar mode.", "The modes and the stiffness are kept as at 0 K, so above 300 K a real crystal's coefficient usually rises further than these do.", "The full quasi-harmonic approximation, which lets the crystal soften as it swells, tends to overshoot in insulators. Here the full approximation takes each frequency as a straight line in the strain. In our test on seven cubic crystals, a fifth to a third of its rise over the first-order value came from that simplification.", "The listed modes are at the volume of 0 K, and their Grüneisen parameters are for pressure from all sides. A single mode's is less sure than a group's, above all at a low frequency.", "Left out are defects, melting and other changes of phase, and any anharmonicity beyond the modes' shift with strain.", "A mean coefficient is over the directions, and at one temperature unless a range is named. The bulk moduli are Reuss's bound. Those at 0 and 300 K are the static lattice's at those temperatures' volumes, so they have only the softening that comes from swelling. The modes are grouped by frequency, and their Grüneisen parameters are weighted by heat capacity. Those, the thermal pressures and any compliances are at the volume of 0 K with zero-point motion, and the mean coefficient is the thermal pressure over three times the modulus there.", "Wavevectors q are in the reciprocal axes of the conventional cell.", "The vibrations are calculated without spin–orbit coupling, which can shift them with such heavy atoms.", "The remaining notes are on the crystal's structure and ground state.", "The ground state's two gaps alone don't show whether spin–orbit coupling has inverted the bands.", "Without spin–orbit coupling, the gap in r²SCAN+rVV10 of a compound of Pb, Bi or Po can be far wider than the real one, as it is in PbTe and Bi₂Te₃.", "With spin–orbit coupling a gap in r²SCAN+rVV10 is usually too narrow, unless the bands are inverted, so it needn't be nearer the real one than the gap without."], "values": {"mean_linear_expansion_at_300_K_1e-6_per_K": 13.3, "expansion_by_axis_at_300_K_1e-6_per_K": {"a": 13.4, "b": 13.4, "c": 13.1}, "thermal_pressure_by_axis_at_300_K_MPa_per_K": {"a": 1.5, "b": 1.5, "c": 0.89}, "compliances_at_0_K_per_TPa": {"S11 + S12": 13.3, "S13": -7.37, "S33": 39.6}, "mean_linear_expansion_by_temperature_1e-6_per_K": {"100 K": 11.9, "200 K": 13.1, "300 K": 13.3, "400 K": 13.4, "500 K": 13.4, "700 K": 13.5, "1000 K": 13.5, "1300 K": 13.5}, "mean_linear_expansion_from_300_to_1000_K_1e-6_per_K": 13.4, "fully_quasi_harmonic_expansion_at_300_K_1e-6_per_K": 15.1, "mean_gruneisen_parameter_at_300_K": 0.88, "mean_frequency_by_third_of_the_modes_cm-1": {"lowest": 45, "middle": 90, "highest": 127}, "gruneisen_parameter_by_third_of_the_modes": {"lowest": 0.8, "middle": 1.4, "highest": 0.5}, "part_of_mean_expansion_by_third_of_the_modes_1e-6_per_K": {"lowest": 3.8, "middle": 6.9, "highest": 2.6}, "thermal_pressure_at_300_K_MPa_per_K": 1.1, "zero_point_swelling_percent_of_volume": 0.24, "volume_at_300_K_Å3_per_atom": 33.47, "density_at_300_K_g_per_cm3": 7.46, "static_bulk_modulus_GPa": 28, "bulk_modulus_at_0_K_GPa": 27, "bulk_modulus_at_300_K_GPa": 25, "heat_capacity_at_constant_pressure_at_300_K_J_per_K_mol_atoms": 24.8, "specific_heat_at_300_K_J_per_g_K": 0.165, "calculated_wavevectors": [{"at": "Γ", "modes_as_cm-1_and_gruneisen_parameter": [[37, 1.6], [37, 1.6], [62, 1.8], [73, 1.5], [73, 1.5], [112, 0.8], [112, 0.8], [119, 0.5], [119, 0.5], [134, 0.2], [144, 0.1], [154, 0.4]]}, {"at": "q = (0, 0, 3/2)", "modes_as_cm-1_and_gruneisen_parameter": [[15, 7.2], [15, 7.2], [23, 8.0], [35, 0.9], [35, 0.9], [56, 0.5], [84, 2.9], [84, 2.9], [108, 0.5], [108, 0.5], [120, 0.6], [120, 0.6], [138, 0.5], [155, 0.4], [160, 0.6]]}, {"at": "q = (0, 1/4, 1/2)", "modes_as_cm-1_and_gruneisen_parameter": [[30, 0.8], [32, 0.2], [42, 0.3], [43, 1.1], [60, 1.1], [65, 1.0], [80, 2.2], [82, 2.0], [105, 0.8], [111, 1.0], [118, 0.6], [126, 0.4], [131, 0.5], [134, 0.5], [143, 0.4]]}, {"at": "q = (1/4, 0, 1)", "modes_as_cm-1_and_gruneisen_parameter": [[32, 1.5], [33, 0.6], [42, 0.7], [42, 0.9], [57, 0.6], [64, 0.8], [80, 2.3], [86, 2.4], [106, 0.9], [111, 0.9], [117, 0.5], [128, 0.5], [129, 0.5], [133, 0.5], [143, 0.4]]}, {"at": "q = (1/2, 0, 1/2)", "modes_as_cm-1_and_gruneisen_parameter": [[38, 0.1], [41, -0.1], [50, 0.9], [50, 0.9], [62, 0.8], [74, 0.6], [78, 2.1], [87, 2.0], [105, 1.2], [110, 0.8], [112, 1.0], [116, 0.5], [123, 0.6], [131, 0.4], [140, 0.5]]}, {"at": "q = (0, 1/2, 1)", "modes_as_cm-1_and_gruneisen_parameter": [[41, 1.2], [43, 0.7], [49, 0.6], [49, 0.4], [62, 0.6], [74, 0.6], [84, 2.5], [85, 1.9], [101, 0.6], [113, 1.1], [114, 1.0], [118, 0.6], [123, 0.6], [132, 0.5], [139, 0.4]]}, {"at": "q = (1/4, 1/4, 0)", "modes_as_cm-1_and_gruneisen_parameter": [[41, 0.2], [43, 0.6], [53, 0.3], [59, 0.5], [60, 1.2], [72, 0.8], [81, 2.0], [83, 2.1], [106, 1.1], [114, 0.9], [116, 0.7], [121, 0.5], [123, 0.5], [124, 0.6], [129, 0.5]]}, {"at": "q = (1/4, 1/4, 3/2)", "modes_as_cm-1_and_gruneisen_parameter": [[43, 0.9], [43, 0.7], [54, 0.6], [56, 0.4], [60, 0.5], [70, 0.6], [85, 2.4], [85, 2.2], [106, 1.1], [115, 0.8], [115, 0.6], [123, 0.6], [124, 0.6], [124, 0.6], [128, 0.4]]}]}, "measured": ["Measured on Bi2Te2Se (alloy, R-3m): bulk modulus 38.3 GPa (synchrotron powder diffraction).", "Measured: density 7.5 g/cm³ (kawazulite).", "Measured: density 8.08 g/cm³ (kawazulite, calculated from X-ray cell)."], "structure": {"cell": {"a": 4.303, "c": 30.935}, "sites": [["Bi", "6c", 0, 0, 0.3931], ["Te", "6c", 0, 0, 0.2168], ["Se", "3a", 0, 0, 0]], "relaxed_in": "r²SCAN+rVV10", "starting_structure": "a calculated one from the Materials Project"}, "ground_state": {"method": "r²SCAN+rVV10", "program": "dft", "energy_above_hull_meV_per_atom": 0, "magnetic_order": "none"}, "notes_on_the_results": {"notes": ["As a check, a set that samples the zone more coarsely (the 4 distinct wavevectors of a superlattice 8.6 Å across, in supercells of up to 10 atoms) gives a mean coefficient of 14.2 × 10⁻⁶/K and a mean Grüneisen parameter of 0.94, both at 300 K. Along an axis the two sets' coefficients differ by up to 1.8 × 10⁻⁶/K.", "In the coarser set of wavevectors, the Grüneisen parameters of the groups of modes differ by up to 0.42, and their mean frequencies by up to 5%.", "Modes with a negative Grüneisen parameter cancel under 1% of what the rest adds to the mean coefficient. In the coarser set that share is 0%.", "In DFT the crystal has no imaginary mode at the wavevectors that were calculated for these numbers, at the volume that it has at rest. It is stable throughout the zone in the learned potentials PET-OMAD and PET-OMat, on structures that the potentials relaxed and DFT didn't. But in the learned potential PET-MAD, which relaxes the structure in place of DFT, the crystal gives way to a deformation that keeps its symmetry. None of the distortions that DFT tried, which a separate search in learned potentials chose and which were frozen in with nothing relaxed, lowers its energy by as much as 0.3 meV per atom. If it has a very soft mode after all, so few wavevectors miss what that adds.", "A separate calculation of its harmonic spectrum, by frozen waves, found no imaginary mode at its own wavevectors."]}, "run_times": {"this_property": ["The learned potential PET-OMAD, relaxation, and quasi-harmonic phonons in supercells (5-atom unit cell): 45 s on 4 vCPUs (AMD EPYC).", "The learned potential PET-MAD, relaxation and elastic constants (5 atoms): 12 s on 4 vCPUs (AMD EPYC).", "The learned potential PET-OMat, relaxation, and quasi-harmonic phonons in supercells (5-atom unit cell): 46 s on 4 vCPUs (AMD EPYC).", "The learned potential PET-MAD, search for soft phonons and shears in small supercells, with nothing relaxed (5-atom unit cell, 18 irreducible q-points): 29 s on 4 vCPUs (Intel Xeon).", "The learned potential PET-OMat, search for soft phonons and shears in small supercells, with nothing relaxed (5-atom unit cell, 18 irreducible q-points): 24 s on 4 vCPUs (Intel Xeon).", "r²SCAN+rVV10 single point (15 atoms, 144 k-points): 12 s on 4 vCPUs (AMD EPYC).", "r²SCAN+rVV10 single point (20 atoms, 100 k-points): 17 s on 16 vCPUs (AMD EPYC).", "r²SCAN+rVV10 single point, 211 runs: from 10 s (5 atoms, 320 k-points) to 69 s (20 atoms, 96 k-points) on 16 vCPUs, summing to 1.8 h.", "r²SCAN+rVV10 single point, 16 runs (5 atoms): from 10 s (392 k-points) to 16 s (338 k-points) on 4 vCPUs (AMD EPYC), summing to 3.3 min.", "Together these used 29 vCPU-hours."]}}